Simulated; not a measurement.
{"property": "capture of carriers at a defect's level", "host": "4H-SiC", "formula": "SiC", "space_group": "P6_3mc", "defect": "F on a site of C next to Ge on a site of Si", "symbol": "F_C–Ge_Si", "level": "(0/-1)", "lies_on": "the hexagonal site of C and the quasi-cubic site of Si", "method": "Every value is calculated by DFT, and not measured, in our plane-wave PAW DFT code. Each is under its method's name: the screened hybrid HSE06; DD-r²SCAN, which is r²SCAN with a share of 1/ε∞ = 0.151 of unscreened exact exchange; the middle-range hybrid HISS; or plain r²SCAN, whose gap is too narrow. The cell has 160 sites, on r²SCAN's lattice, with a shifted 2×2×2 k-mesh and smooth cutoffs centred on 510 eV (HSE06 and HISS) and 570 eV (DD-r²SCAN and r²SCAN). Each charge's start came from a search of many sites, shapes and spins in r²SCAN and HSE06, on an earlier build. HSE06 relaxed those starts. To find two states that a downhill path joins, one charge's structure is then given the other charge and relaxed. Each method relaxed both states at those spins, and followed each along the line through the minima, with closed shells kept unpolarised. Lower electronic states were searched for at both minima's structures, and not at the other points. The points take a looser SCF tolerance than the default, which moved a test's energy by under 0.2 meV. Where the carrier leaves its orbital on the defect, the difference of the two curves is extended as a straight line. Levels have Kumagai and Oba's correction (Phys. Rev. B 89, 195205), and count from that method's own band edges. The ions beyond the cell are added, as a second vibration that a point charge displaces, to the relaxation energies, Huang–Rhys factors, light, barriers and cross-sections. Cross-sections follow Alkauskas, Yan and Van de Walle (Phys. Rev. B 90, 075202), on each method's anharmonic curves. All take HSE06's electron–phonon coupling with the bands within 26 meV of the edge, uncorrected for the cell's charge, and a point charge's Sommerfeld factor at HSE06's harmonic mean mass. That analysis is by our own code. There is no spin–orbit coupling, dispersion term, vibrational entropy or narrowing of the gap by vibrations.", "lab_check": {"result": "This kind missed most of the marks that were set before it was compared with measurements. Only its levels passed. The figures are HSE06's, mostly for Si, Ge and GaN, and no gate oxide or silicon nitride was checked.", "levels": "Passed in HSE06 and DD-r²SCAN, and missed in the other two. 55 of 57 were found, and missed by 0.13 eV on average (10% of the gap), and by up to 0.67. DD-r²SCAN's missed by 0.13, HISS's by 0.18 and r²SCAN's by 0.28. Differences within a host missed by 0.14 eV, which is 90% of their mean size, though those over 0.2 eV had the right sign in 93% of pairs. The only three in oxides (Ga₂O₃ and ZnO) were all about 0.4 eV too shallow (34 to 71% of their depth). HSE06's gaps of GaN and AlN are 8% too narrow, and the other hybrids' 5 to 16% too wide. Oxides' gaps may be further off.", "relaxation_energies": "Missed. 20 were too large by 0.17 eV on average (53% of the measured mean), as an offset and not a factor, and the other hybrids' were larger still. In GaN about 0.07 eV of that comes from how the measured ones are defined. Changes within a host were good to 28%, and those over 0.1 eV had the right sign in 96% of pairs. Ten phonon energies were 37% too low, largely as they leave out the ions beyond the cell.", "light": "Missed. All 16 energies were too low, by 0.45 eV on average (17%; DD-r²SCAN's missed by 12% and HISS's by 11%) and by up to 1.3 in ZnO, though changes over 0.2 eV within a host all had the right sign. Ten widths in GaN were within 11% on average, but their order was unreliable.", "cross_sections": "Missed badly. 30 of 44 got a value. The 16 that release under three times their relaxation energy were off by a median factor of 10, and by up to 10⁵. The other 14 were off by a median factor of about 6,000, and by up to 10¹⁰ or more, nearly all too low, as were all 7 at attractive centres.", "barriers": "Missed. The cross-sections' own had a value for only 11, which missed by 0.02 eV on average, or as much as their size. Of the 16 classical barriers on the curves, 8 were under 0.1 eV, and the rest were 0.12 to 2.3 eV. So a high barrier or a small cross-section here doesn't show that the real capture is slow."}, "known_error": "A random sample, of 69 levels of 25 defects, was repeated in HSE06 in a cell about twice as large, at one k-point. In gaps over 2 eV the levels moved by 0.3% of the gap on average, the relaxation energies by 1.5% of their mean and the barriers by 5% of theirs. In narrower gaps those were 1.3%, 7% and 27%, the last mostly in a few cases. Cross-sections typically moved under twofold, but at worst by over 10⁵ (in Ge). By the later, fuller set of those repeats, about one in nine distances between the minima, and one in seven Huang–Rhys factors, moved by 10% or more. Searching 26 crossings in all coordinates changed their barriers by about 20% of their mean, and lowered 5 by over 0.1 eV. In a small cell, VASP's HSE06 repeated 172 sums of the two relaxation energies to 0.3% of their mean in the wider gaps, and to 0.5% in the narrower. In one more it ended in another electronic state, and was 55% higher. A barrier that rests on an extended curve is rough. Searching 61 defects again, with three times the random moves, found a lower state at 7 of their 183 stable charges (4%).", "definitions": "Q is the mass-weighted distance along the straight line from the higher charge's minimum (x = 0) to the lower's (x = 1). A charge's relaxation energy is its energy at the other's structure above its own minimum. Its phonon energy is from the cell's curvature along Q about that minimum, and its Huang–Rhys factor counts the phonons in its relaxation. A barrier on the curves is the least classical energy at which the two states meet, with the carrier at its band's edge. Tunnelling or a crossing off the line can make a real activation energy far lower, and a repulsive centre's field adds to it. Marcus's is (released − λ)²/4λ, for the mean relaxation energy λ, where the two are within twofold. A capture is inverted if it releases more than the final charge's relaxation energy. Light's energies are vertical ones, between the level and that band's edge. They're given where they lie in the gap and both charges keep the carrier on the defect, and don't show that it glows. A width is at half height, for a Gaussian. It takes one vibration along the line for all those in the cell, and so is narrower than they would give wherever soft and stiff ones both take part. A cross-section is for direct capture by many phonons alone, into one final structure, and is the coefficient over √(3kT/m), with the density-of-states mass. It leaves out capture through excited or hydrogen-like states, other vibrations, Auger capture and light, so a real one can be far larger. The carrier is taken to be in its band, though many oxides trap holes by themselves. A host's atom between the sites, with an empty site beside it, has sometimes just swung aside by about 1 Å, with its bonds whole. A small v is a vacancy.", "notes_with_values_in_HSE06_unless_they_name_another_method": ["Some of these results are doubtful; see the notes after them."], "band_gap_eV": {"HSE06": 3.14, "DD-r²SCAN": 3.5, "HISS": 3.68, "r²SCAN": 2.61}, "level_above_valence_band_eV": {"HSE06": 2.9, "DD-r²SCAN": 3.1, "HISS": 3.34, "r²SCAN": 2.48}, "distance_between_the_minima_u½Å": {"HSE06": 1.1, "DD-r²SCAN": 1.08, "HISS": 1.11, "r²SCAN": 1.06}, "longest_move_of_an_atom_Å": {"HSE06": 0.15, "DD-r²SCAN": 0.13, "HISS": 0.14, "r²SCAN": 0.14}, "part_of_each_relaxation_energy_from_ions_beyond_the_cell_eV": 0.09, "states": [{"charge": 0, "net_spin_μB": 1, "structure_in_HSE06": "One F lies 0.79 Å from a 4-fold site of C, with 1 Si at 1.64 Å. One Ge lies on a 4-fold site of Si, with 3 C at 1.95 to 2.05 Å and 1 F at 2.49 Å. Those two atoms are 2.49 Å apart.", "relaxation_energy_eV": {"HSE06": 0.52, "DD-r²SCAN": 0.56, "HISS": 0.61, "r²SCAN": 0.5}, "phonon_energy_meV": {"HSE06": 51, "DD-r²SCAN": 55, "HISS": 56, "r²SCAN": 51}, "Huang_Rhys_factor": {"HSE06": 9.3, "DD-r²SCAN": 9.4, "HISS": 10.0, "r²SCAN": 8.7}}, {"charge": -1, "net_spin_μB": 0, "structure_in_HSE06": "One F lies 0.78 Å from a 4-fold site of C, with 1 Si at 1.62 Å. One Ge lies on a 4-fold site of Si, with 3 C at 1.95 to 2.06 Å and 1 F at 2.48 Å. Those two atoms are 2.48 Å apart. Of the host's other atoms, these have drawn together: Si–Si from 3.08 to 2.49 Å, Si–Si from 3.08 to 2.51 Å and Si–Si from 3.08 to 2.52 Å.", "relaxation_energy_eV": {"HSE06": 0.39, "DD-r²SCAN": 0.43, "HISS": 0.47, "r²SCAN": 0.36}, "phonon_energy_meV": {"HSE06": 54, "DD-r²SCAN": 57, "HISS": 59, "r²SCAN": 53}, "Huang_Rhys_factor": {"HSE06": 6.4, "DD-r²SCAN": 6.8, "HISS": 7.3, "r²SCAN": 6.0}}], "electron_capture": {"reaction": "F_C–Ge_Si(0) + e⁻ → F_C–Ge_Si(-1)", "centre": "neutral", "energy_released_eV": {"HSE06": 0.24, "DD-r²SCAN": 0.4, "HISS": 0.34, "r²SCAN": 0.12}, "barrier_on_the_curves_eV": {"HSE06": 0.02, "DD-r²SCAN": 0.0, "HISS": 0.01, "r²SCAN": 0.05}, "Marcus's_barrier_eV": {"HSE06": 0.03, "DD-r²SCAN": 0.01, "HISS": 0.02, "r²SCAN": 0.05}, "absorbed_light_that_frees_the_carrier_eV": {"HSE06": 0.76, "DD-r²SCAN": 0.96, "HISS": 0.95, "r²SCAN": 0.62}, "direct_multiphonon_cross_section_at_300_K_cm²": {"HSE06": 2.1e-14, "DD-r²SCAN": 3.9e-14, "HISS": 2.5e-14, "r²SCAN": 5.8e-15}, "its_range_among_the_hybrids_in_decades": 0.3, "in_HSE06": {"coupling_eV_per_u½Å": 0.13, "coupling_taken_at": "F_C–Ge_Si(-1)", "Sommerfeld_factor_at_300_K": 1.0, "coefficient_at_300_K_cm³_per_s": 4.1e-07, "cross_section_cm²": {"150 K": 3.2e-14, "450 K": 1.6e-14}, "its_activation_energy_near_300_K_eV": -0.02}}, "hole_capture": {"reaction": "F_C–Ge_Si(-1) + h⁺ → F_C–Ge_Si(0)", "centre": "attractive", "energy_released_eV": {"HSE06": 2.9, "DD-r²SCAN": 3.1, "HISS": 3.34, "r²SCAN": 2.48}, "barrier_rests_on_an_extended_curve_in": "HSE06, DD-r²SCAN, HISS and r²SCAN", "barrier_on_the_curves_eV": {"HSE06": "over 2.5", "DD-r²SCAN": "over 2.5", "HISS": "over 2.5"}, "Marcus's_barrier_eV": {"HSE06": "over 2.5", "DD-r²SCAN": "over 2.5", "HISS": "over 2.5", "r²SCAN": 2.46}, "emitted_light_eV": {"HSE06": 2.38, "DD-r²SCAN": 2.54, "HISS": 2.73, "r²SCAN": 1.99}, "its_width_at_0_K_eV": {"HSE06": 0.46, "DD-r²SCAN": 0.49, "HISS": 0.51, "r²SCAN": 0.46}, "doubts_on_the_cross_section": "In HSE06 the capture releases over three times its relaxation energy, where one vibration gives far too little, and other routes usually take over. An attractive centre often captures much faster through its hydrogen-like states.", "direct_multiphonon_cross_section_at_300_K_cm²": {"HSE06": "under 1e-24", "DD-r²SCAN": "under 1e-24", "HISS": "under 1e-24", "r²SCAN": "under 1e-24"}, "in_HSE06": {"coupling_eV_per_u½Å": 0.0044, "coupling_taken_at": "F_C–Ge_Si(0)", "Sommerfeld_factor_at_300_K": 13.0}}, "agreement_between_methods": {"the_level_lies": {"in the gap's upper half": "HSE06, DD-r²SCAN, HISS and r²SCAN"}, "the_lower_barrier_on_the_curves_is": {"the electron's": "HSE06, DD-r²SCAN, HISS and r²SCAN"}, "the_electron's_capture_is": {"not inverted": "HSE06, DD-r²SCAN, HISS and r²SCAN"}, "the_hole's_capture_is": {"inverted": "HSE06, DD-r²SCAN, HISS and r²SCAN"}, "range_of_λ_among_the_hybrids_as_percent_of_its_mean": 17}, "atoms_in_HSE06": {"orbital_that_takes_the_carrier": "By Löwdin's projections at x = 0.5 and one k-point, which can make like atoms differ, it has 35% on Si2 (mostly p), and 21% on the half of the atoms that is furthest from the defect.", "bonds_and_near_distances_that_change_most_Å_from_0_to_-1": ["Si6–Si2 2.666 → 2.494", "Si2–Si5 2.676 → 2.509", "Si2–Si4 2.678 → 2.516", "Si6–C6 1.894 → 1.944", "Si5–C5 1.893 → 1.940", "Si4–C4 1.884 → 1.929"], "columns": "atom | place at x = 0, in Å from the defect's middle | move to x = 1, in Å | moments at x = 0 and 1, in μB | Bader charges likewise", "nearest_atoms": ["F1 | 0.76 0.87 -0.48 | 0.02 0.00 0.05 | 0.01 0.00 | -0.97 -0.96", "Ge1 | -0.76 -0.87 0.48 | 0.01 0.00 -0.01 | 0.01 0.00 | 1.11 1.11", "Si1 | 0.61 2.22 0.45 | 0.00 0.01 0.01 | 0.00 0.00 | 2.98 2.98", "C1 | -0.95 -2.67 -0.23 | 0.00 -0.01 0.01 | 0.00 0.00 | -2.57 -2.58", "C2 | -0.95 -0.77 2.43 | 0.00 0.00 0.00 | 0.00 0.00 | -2.59 -2.59", "C3 | -2.41 0.14 -0.20 | 0.00 0.00 0.01 | 0.00 0.00 | -2.52 -2.52", "Si2 | 0.58 0.17 -2.64 | 0.00 -0.01 -0.15 | 0.27 0.00 | 2.46 1.97", "Si3 | 2.03 -0.88 0.50 | -0.02 0.01 -0.01 | 0.01 0.00 | 2.31 2.31", "Si4 | 0.59 1.93 -4.66 | 0.00 -0.06 0.03 | 0.06 0.00 | 2.85 2.83", "Si5 | 2.12 -0.74 -4.64 | -0.05 0.03 0.03 | 0.07 0.00 | 2.84 2.81", "Si6 | -0.94 -0.74 -4.64 | 0.05 0.03 0.03 | 0.07 0.00 | 2.83 2.81", "C4 | 0.59 3.72 -5.26 | 0.00 -0.02 0.01 | 0.01 0.00 | -2.86 -2.86", "C5 | 3.67 -1.63 -5.25 | -0.01 0.01 0.00 | 0.02 0.00 | -2.85 -2.85", "C6 | -2.49 -1.63 -5.25 | 0.01 0.01 0.00 | 0.02 0.00 | -2.86 -2.85"]}, "curves_in_HSE06": {"columns": "x | Q in u½Å | the cell's energy in eV above its own minimum, of F_C–Ge_Si(0) | of F_C–Ge_Si(-1). Brackets mark a point that the curve leaves out, as one charge's electrons are changing their state there or before it, and a dash one that wasn't obtained.", "points": ["-3.06 | -3.35 | 2.772 | –", "-2.25 | -2.46 | 1.406 | –", "-1.37 | -1.51 | 0.559 | (1.182)", "-0.60 | -0.65 | 0.118 | 0.646", "0.00 | 0.00 | 0.000 | 0.306", "0.25 | 0.27 | 0.024 | 0.186", "0.50 | 0.55 | 0.100 | 0.090", "0.75 | 0.82 | 0.235 | 0.024", "1.00 | 1.10 | 0.434 | 0.000", "1.61 | 1.77 | 1.227 | 0.183", "2.08 | 2.28 | 2.159 | 0.635", "2.55 | 2.79 | 3.382 | 1.427", "3.02 | 3.31 | (4.766) | 2.625"]}, "host_crystal": {"primitive_cell_Å": ["3.0779 0.0000 0.0000", "-1.5390 2.6655 0.0000", "0.0000 0.0000 10.0772"], "supercell_matrix": [[0, 4, 0], [2, -1, -1], [-5, -2, 0]], "nearest_image_Å": 12.3, "means_over_directions_in_r²SCAN": {"optical_permittivity": 6.64, "static_permittivity": 10.0, "mean_longitudinal_optical_phonon_meV": 121}, "masses_of_one_band_and_valley_in_HSE06": {"electron": {"density_of_states": 0.35, "harmonic_mean": 0.34}, "hole": {"density_of_states": 1.6, "harmonic_mean": 0.68}}}, "notes_on_the_results": {"notes_with_values_in_HSE06_unless_they_name_another_method": ["This F_C–Ge_Si(0) lies 0.09 eV above the lowest that was found at that charge, which lies on the hexagonal site of Si and the quasi-cubic site of C. The level between the two charges' lowest states, which needs a change of site, is at 2.99 eV from the valence band's edge."]}, "run_times": ["HSE06 relaxation and search for lower electronic states in our DFT code, 4 runs (160 atoms): 26 to 38 s each on one H100.", "HSE06 in our DFT code: both charges' relaxations, the points of both curves, and the searches for lower electronic states (160 atoms): 214 s on one H100.", "HSE06 relaxation of the perfect supercell, and band edges in the primitive cell, in our DFT code (160 atoms): 17 s on one H200.", "HSE06 electron–phonon couplings with the band edges in our DFT code (160 atoms): 169 s on one H100.", "DD-r²SCAN in our DFT code: both charges' relaxations, the points of both curves, and the searches for lower electronic states (160 atoms): 338 s on one H100.", "DD-r²SCAN relaxation of the perfect supercell, and band edges in the primitive cell, in our DFT code (160 atoms): 17 s on one H200.", "HISS in our DFT code: both charges' relaxations, the points of both curves, and the searches for lower electronic states (160 atoms): 335 s on one H100.", "HISS relaxation of the perfect supercell, and band edges in the primitive cell, in our DFT code (160 atoms): 24 s on one H200.", "r²SCAN in our DFT code: both charges' relaxations, the points of both curves, and the searches for lower electronic states (160 atoms): 1,376 s on 32 vCPUs (Intel Xeon 6975P-C).", "r²SCAN relaxation of the perfect supercell, and band edges in the primitive cell, in our DFT code (160 atoms): 28 s on 32 vCPUs (AMD EPYC)."]}